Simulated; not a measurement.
{"title": "Selective deposition: a molecule's loss from a full layer of AcOH [acetic acid] on bare cubic TaN(100), distorted, by H₂O [water]", "notation": "A star marks what is bound to the surface. Where an atom or a bond is called the face's, it may be the layer's.", "scope": "Only a few sorts of loss were searched, and “the by-product” is whatever leaves the layer. The co-reactant has to react within the layer. Any that splits elsewhere on the metal and diffuses in is left out. No other isomer of what leaves was searched.", "series": [{"series": "Selective deposition: a molecule's loss from a layer of AcOH [acetic acid] on each surface, by H₂O [water]", "what_changes": "the surface"}, {"series": "Selective deposition: a molecule's loss from a layer of each inhibitor on bare cubic TaN(100), distorted, by H₂O [water]", "what_changes": "the inhibitor"}, {"series": "Selective deposition: a molecule's loss from a layer of AcOH [acetic acid] on bare cubic TaN(100), distorted, by each co-reactant", "what_changes": "the co-reactant"}], "method": {"slab": "The slab was cut from the bulk crystal, with 3 atomic layers. The lowest is held at the bulk's places. The best arrangements from annealing with the learned potential PET-MAD-S were at most 0.01 eV lower in DFT. It carries a layer of C₂H₃O₂ from AcOH, held by O–Ta bonds (AcOH → C₂H₃O₂* + ½ H₂), with 8 in the cell, or 5.2 per nm². Learned potentials proposed that packing, and it's full by our own criterion. For each sort of loss up to three molecules were tried, from the half that the potential finds better held (or the nearest pairs, for a disulfide), and the easiest is given. A weaker one may go sooner, and the last ones later. For this record DFT relaxed all but the 32 held atoms of the slab's 152 (Ta₄₈C₁₆H₂₄N₄₈O₁₆), in a periodic cell of 12.41 by 12.41 Å at 90° (1.54 nm²) that is 25 Å high.", "dft": "Plane-wave PAW DFT, with a cutoff of 540 eV (around which the plane waves fade out), a 3×3 mesh of k-points centred on Γ, Gaussian smearing of 0.2 eV and a dipole correction. Each gas is one molecule in a box, at the same cutoff. Structures were converged on r²SCAN+rVV10's own forces, to 0.03 eV/Å unless a doubt says otherwise, by our optimiser, in which a learned potential only chooses the next point. Each energy is then a single point with a search for lower electronic states, magnetic ones included. The values in optB88-vdW, rev-vdW-DF2 and RPBE are such single points on r²SCAN+rVV10's structures, and not those methods' own minima or saddles. RPBE has no dispersion term, so can put a state that dispersion binds, as it does a large adsorbed molecule, far too high.", "search_for_poses": "The bound state is the lowest unreacted one that the searches for reactions met, so only places near the reacting sites were tried.", "search_for_reactions": "The sorts of reaction were chosen by rule, from the molecule's groups and the face's sites. Each was searched with the potential PET-MAD (PET-MAD-S 1.6, learned from r²SCAN without spin), with D3(BJ) added, from many docked starts at a few sites of each kind, by climbing from half-made bonds and by driving them. It would flatten this face, so its forces on the face's atoms were shifted to vanish at DFT's structure. DFT followed the likeliest paths of the likeliest sorts, going by their tops and by how firmly their products are held. A product is its own path's, where one was joined, and a lower one may lie at another site. No barrier was searched for between the gas, the bound state and a path's own start. A lower path, or another reaction altogether, may exist.", "warnings": "The optimiser's points go through the program's interface for dynamics, which can warn of a trajectory's energy whenever the search jumps to an unrelated structure. A real change of electronic state at a given structure shows against its single point, and is then listed as a doubt.", "states": "All of these are r²SCAN+rVV10's, unless a key names another method. An atom's number is its place in the cell, and a bonded neighbour is any atom within about 1.3 times the sum of the covalent radii, which at a saddle can be a mere contact. An imaginary wavenumber is from DFT's curvature along a direction that the optimiser's model gave, so its size is a lower limit. Atoms' moments are Hirshfeld's. Where a molecule has no bound empty level, its LUMO is a state of its box. The dipole is the whole cell's, and is positive where its positive end is on top. Positions are those of the molecule and the atoms that hold it, with the vacuum along +z."}, "known_errors": ["This method's transition states missed our check against measurements: r²SCAN+rVV10 put 18 of 19, mostly of small molecules on silicon and metals, lower against the gas than experiments do, and was off by 0.38 eV on average (76% of their mean size, or 3.7 decades in a rate at 250 °C), and rev-vdW-DF2 by 0.30 eV (59%). A second check judged r²SCAN+rVV10's mean errors by pass marks that we fixed beforehand. Its measurements are mostly of small molecules, and its desorptions mostly of weakly bound ones, near 200 K. The 55 free-energy barriers to desorption from metals were 22% off, mostly too high, which passes, but is no better than guessing one value for all (rev-vdW-DF2 was 30% off, mostly too low, and misses). Without Au and Ag r²SCAN+rVV10's error is 32%, which would miss. The 31 on bare oxides and graphite were 18% off, which passes (rev-vdW-DF2 was 29% off, and misses). The 20 prefactors of desorption were 1.5 decades off, mostly too high, which only just passes, but is no better than guessing one value for all. The 16 free-energy barriers to a first reaction on metals were 26% off, mostly too low, which misses (rev-vdW-DF2 was 26% off, mostly too low, and misses). The 14 free-energy barriers to a layer's decomposition on metals were 51% off, mostly too high, which misses, and is no better than guessing one value for all (rev-vdW-DF2 was 50% off, and misses). The worst was four times too high, in a perfect layer that left its fragments no free site, and 3 more layers gave no value. The 10 chances that a precursor reacts at a collision were 4.2 decades off, too high in 8, which misses, and is no better than guessing one value for all (rev-vdW-DF2 was 4.0 decades off, too high in 8, and misses). About half of those references are our estimates from the dose that saturates a face, whereas the calculation is for its best site. The 12 chances that H₂ or CH₄ reacts at a collision with a metal were 1.6 decades off, too high in 12, which passes (rev-vdW-DF2 was 1.0 decades off, too high in 10, and passes). The 43 full layers' densities were 27% off, which misses. On metals the outcome was right for 42 of 43 molecules that react on heating, and 18 of 27 that leave whole, which misses. Another 5 of its slowest cases hadn't ended. No rate was checked for a precursor of Mo, Ru or Hf, on a native oxide, or for any precursor on a layer.", "Outside the rates, energies are electronic ones, extrapolated to no smearing, with no zero-point, thermal or entropy terms and no spin–orbit coupling. They hold for this slab and coverage, and the slab's size wasn't varied for this case.", "The layer is one small, perfect patch, and its neighbours' rearranging adds noise to every energy. A molecule beside a gap, a step or an earlier loss may go much sooner. One that has made further bonds to the face or to its neighbours, which this layer leaves out, may go much later.", "These are calculated steps on ideal slabs, and no forecast of whether or where a film grows, even where the methods agree. A rule that we built on such steps called 22 of 50 published cases of selective deposition rightly (44%), where always saying “no selectivity” gets 25.", "The TaN(100) slab isn't in its lowest form. The values here count from the slab as it was prepared, unless they say otherwise. We didn't test whether a state has taken a lower form.", "Our TaN(100) has only three planes, which may be too few. "], "doubts": ["Real cubic TaN has vacancies. This perfect, thin slab distorts, which lifts one top N in four and lowers the energy by about 0.17 eV for each top Ta. That pattern is this cell's, not a measured one, and an adsorbate can change it."], "binding": {"value": {"quantity": "adsorption energy, which is negative where it binds. With its sign turned it's the barrier to desorption, if none lies in the way of adsorption", "eV": {"r²SCAN+rVV10": -0.68, "optB88-vdW": -0.63, "rev-vdW-DF2": -0.57, "RPBE": 0.0}, "agreement": "The slab's 3 methods with dispersion agree on the sign, and span 0.11 eV, or 16% of r²SCAN+rVV10's value."}, "held_by": "2 hydrogen bonds between its H and the face's O", "shortest_distances_Å": {"its H to the face's O": 1.82}, "states": {"the surface alone": {"bonded_neighbours_Å": {"O107": "C105 1.27, Ta74 2.13", "O114": "C112 1.27, Ta73 2.13"}, "bader_charges_e": {"O107": -1.25, "O114": -1.25}, "work_function_eV": 2.17, "dipole_e_Å": 0.97}, "the free molecule": {"bonded_neighbours_Å": {"O153": "H154 0.96, H155 0.96", "H154": "O153 0.96", "H155": "O153 0.96"}, "bader_charges_e": {"O153": -1.13, "H154": 0.57, "H155": 0.57}, "homo_lumo_gap_eV": {"r²SCAN+rVV10": 7.22}}, "the bound molecule": {"bonded_neighbours_Å": {"O107": "C105 1.27, Ta74 2.15", "O114": "C112 1.27, Ta73 2.15", "O153": "H154 0.97, H155 0.97", "H154": "O153 0.97", "H155": "O153 0.97"}, "bader_charges_e": {"O107": -1.26, "O114": -1.27, "O153": -1.24, "H154": 0.6, "H155": 0.6, "sum over the atoms from the gas": -0.03}, "work_function_eV": 2.47, "dipole_e_Å": 0.71}}, "vibrations": {"method": "r²SCAN+rVV10, harmonic, with imaginary wavenumbers written as negative", "moving_atoms": "H2O3", "zero_point_energy_less_the_reactants_eV": 0.11, "wavenumbers_per_cm": [3616, 3599, 1718, 961, 959, 645, 593, 550, 530, 459, 306, 301, 181, 171, 112]}, "positions_Å": "Ta73 10.92 4.55 10.30; Ta74 10.92 7.86 10.29; C105 10.71 9.38 12.97; O107 10.80 8.24 12.41; C112 10.70 3.03 12.97; O114 10.80 4.16 12.41; O153 11.46 6.20 14.19; H154 11.30 5.45 13.59; H155 11.30 6.95 13.59"}, "reactions": [{"sort": "the group's replacement by the co-reactant", "equation": "C₂H₃O₂* + H₂O → AcOH + OH*", "reacting_bonds": {"where_the_product's_search_began": "at a Ta atom bonded to five N and one O, for the second molecule that was tried", "bonds_to_form": ["H154–O120"], "bonds_to_break": ["O153–H154"], "pairs_that_the_search_drew_together": ["O153–Ta70"], "bonds_free_to_break_or_stay": ["O120–Ta70", "O121–Ta69"]}, "outcome": "No path for this step was found, so the barrier is unknown. The search ended thus: “The search hadn't ended after 145 DFT calculations.” The product is the lowest that a separate search with the potential found, relaxed by DFT. DFT relaxed another start at this site to a minimum with the by-product still adsorbed, and that gives the products on the surface. No way to it was joined.", "doubts": ["Some of these results are doubtful; see the notes after them."], "values": [{"quantity": "reaction energy with all the products on the surface, from the reactants apart", "eV": {"r²SCAN+rVV10": -0.04, "optB88-vdW": 0.0, "rev-vdW-DF2": 0.06, "RPBE": 0.74}, "agreement": "The slab's 3 methods with dispersion disagree on the sign, and span 0.10 eV, about a value near zero. RPBE, without dispersion, has the opposite sign to r²SCAN+rVV10."}, {"quantity": "reaction energy with the by-product in the gas, from the reactants apart", "eV": {"r²SCAN+rVV10": 1.68, "optB88-vdW": 1.7, "rev-vdW-DF2": 1.6, "RPBE": 0.97}, "agreement": "The slab's 3 methods with dispersion agree on the sign, and span 0.10 eV, or 6% of r²SCAN+rVV10's value. RPBE, without dispersion, has the same sign as r²SCAN+rVV10."}, {"quantity": "desorption energy of the by-product, which includes the surface's relaxation afterwards, with no barrier searched for", "eV": {"r²SCAN+rVV10": 1.72, "optB88-vdW": 1.69, "rev-vdW-DF2": 1.54, "RPBE": 0.24}, "agreement": "The slab's 3 methods with dispersion agree on the sign, and span 0.18 eV, or 10% of r²SCAN+rVV10's value. RPBE, without dispersion, has the same sign as r²SCAN+rVV10."}], "states": [{"state": "the surface after the step", "is": "a minimum", "lengths_Å": {"O153–Ta70": 1.95}, "bonded_neighbours_Å": {"Ta69": "N53 2.10, N84 2.15, N81 2.16, N85 2.18, N88 2.26", "Ta70": "O153 1.95, N82 2.14, N81 2.19, N85 2.23, N86 2.25, N54 2.34", "O153": "H155 0.96, Ta70 1.95"}, "bader_charges_e": {"Ta69": 1.94, "Ta70": 2.3, "O153": -1.19}, "moments_muB": {"cell": 0.95, "Ta69": 0.09, "Ta70": 0.01, "O153": 0.0}, "work_function_eV": 2.32, "dipole_e_Å": 0.89}, {"state": "the leaving gas", "is": "a molecule of C₂H₄O₂", "lengths_Å": {"H154–O120": 0.97}, "bonded_neighbours_Å": {"O120": "H154 0.97, C119 1.36", "O121": "C119 1.20", "H154": "O120 0.97"}, "bader_charges_e": {"O120": -1.15, "O121": -1.23, "H154": 0.59}, "homo_lumo_gap_eV": {"r²SCAN+rVV10": 6.05}}, {"state": "the products together on the surface", "bonded_neighbours_Å": {"Ta69": "O121 2.14, N84 2.15, N81 2.18, N53 2.21, N85 2.22, N88 2.25", "Ta70": "O153 1.98, N82 2.14, N81 2.21, N85 2.22, N86 2.24, N54 2.30", "O120": "H154 1.00, C119 1.31", "O121": "C119 1.24, Ta69 2.14", "O153": "H155 0.96, Ta70 1.98", "H154": "O120 1.00"}, "bader_charges_e": {"Ta69": 2.1, "Ta70": 2.27, "O120": -1.22, "O121": -1.29, "O153": -1.19, "H154": 0.65}, "work_function_eV": 2.11, "dipole_e_Å": 1.03}], "positions_Å": {"the surface after the step": "N53 7.75 4.49 8.10; N54 7.74 7.92 8.12; Ta69 7.69 4.74 10.18; Ta70 7.68 7.72 10.45; N81 6.14 6.17 10.62; N82 6.29 9.35 10.42; N84 6.32 3.13 10.52; N85 9.31 6.20 10.33; N86 9.25 9.32 10.30; N88 9.25 3.12 10.30; O153 7.75 7.76 12.40; H155 6.98 7.39 12.85"}, "notes_on_the_results": {"doubts": ["The single point of the surface after the step has a force of 0.28 eV/Å, where the run that made its structure had 0.02. That run had no spin, and the single point has moments."]}}], "rates": {"about": "Rates are by transition-state theory, from each named method's energies on r²SCAN+rVV10's structures, with a value for each temperature. The spread is the range of the methods' logarithms. rev-vdW-DF2 and optB88-vdW are close kin, so their agreement shows little. Gases are ideal, with their translation, rigid rotation, symmetry number and spin. Calculated vibrations are r²SCAN+rVV10's harmonic ones, of the whole molecule and of the surface's light atoms that it engages. A small imaginary one counts as real, and any under 50 cm⁻¹ is raised to that. Every site is taken to cover 0.2 nm², to match the calculated one, to ignore its neighbours and to trap each molecule that strikes it while it's empty. Desorption follows from that by detailed balance. “At once” marks a constant over kT/h, about 10¹³ s⁻¹, where this theory fails and no spread is given. A reaction's rate is how fast an unreacted site is converted for good, if that were its only reaction. A layer's group that leaves as a molecule counts as lost only once it's in the gas. The rate includes the wait for a molecule, so it can't exceed the collisions, and methods that all reach that limit may still differ on the barrier. Tunnelling, other conformers and a weakly bound molecule's free gliding are left out, so the spread isn't the whole error. These are single steps on an ideal face, and not rates of growth.", "celsius": [150, 250, 350, 450], "gas_pressure_Pa": 10, "log10_collisions_with_a_site_per_second": [4.8, 4.7, 4.7, 4.7], "the_whole_molecule": {"vibrations": "calculated", "entropy_of_adsorption_J_per_mol_K_at_250_C_and_1_bar": -144, "desorption": {"log10_prefactor_per_second_at_250_C": 16.0, "arrhenius_activation_energy_eV_at_250_C": {"r²SCAN+rVV10": 0.57, "rev-vdW-DF2": 0.45, "optB88-vdW": 0.51}, "log10_rate_constant_per_second": {"r²SCAN+rVV10": [9.2, 10.5, 11.4, 12.0], "rev-vdW-DF2": [10.6, 11.7, 12.4, 12.8], "optB88-vdW": [9.9, 11.1, 11.9, 12.4], "spread": [1.4, 1.2, 1.0, 0.8]}}, "log10_share_of_sites_taken_if_it_did_not_react": {"r²SCAN+rVV10": [-4.5, -5.8, -6.7, -7.4], "rev-vdW-DF2": [-5.8, -6.9, -7.7, -8.2], "optB88-vdW": [-5.1, -6.3, -7.2, -7.7], "spread": [1.3, 1.1, 1.0, 0.8]}}, "reactions": [{"equation": "C₂H₃O₂* + H₂O → AcOH + OH*", "note": "No path was found, so it has no rate."}]}, "run_times": ["r²SCAN+rVV10 relaxation, with the learned potential PET-MAD choosing the steps, 7 runs (147 to 155 atoms): 767 to 4,957 s each on 16 vCPUs (AMD EPYC, Intel Xeon).", "r²SCAN+rVV10 single point, with a search for lower electronic states, 8 runs (147 to 155 atoms): 992 to 2,355 s each on 32 vCPUs (AMD EPYC, Intel Xeon).", "r²SCAN+rVV10 relaxation of a molecule in the DFT code, with the learned potential PET-MAD choosing the steps, 2 runs (3 to 8 atoms): 14 to 48 s each on 8 vCPUs (AMD EPYC, Intel Xeon).", "r²SCAN+rVV10 single point of a molecule in the DFT code, with a search for lower electronic states, 2 runs (3 to 8 atoms): 15 to 36 s each on 8 vCPUs (AMD EPYC, Intel Xeon).", "search for the step's paths with the learned potential PET-MAD and D3(BJ) (155 atoms): 5,303 s on 32 vCPUs (Intel Xeon).", "r²SCAN+rVV10 search for saddles and their ends in the DFT code, with the learned potential PET-MAD choosing the steps (155 atoms): 54,469 s on 16 vCPUs (Intel Xeon).", "search for the lowest product with the learned potential PET-MAD and D3(BJ) (155 atoms): 464 s on 32 vCPUs (AMD EPYC).", "r²SCAN+rVV10 search near a path's top in the DFT code, with the learned potential PET-MAD choosing the steps (155 atoms): 4,317 s on 16 vCPUs (Intel Xeon).", "rev-vdW-DF2 single point, with a search for lower electronic states, 5 runs (147 to 155 atoms): 485 to 1,293 s each on 32 vCPUs (AMD EPYC, Intel Xeon).", "optB88-vdW single point, with a search for lower electronic states, 5 runs (147 to 155 atoms): 524 to 1,482 s each on 32 vCPUs (AMD EPYC, Intel Xeon).", "RPBE single point, with a search for lower electronic states, 5 runs (147 to 155 atoms): 551 to 1,209 s each on 32 vCPUs (AMD EPYC, Intel Xeon).", "anneals by molecular dynamics, and relaxations with a learned potential, and not DFT (147 atoms): 71 s on one shared H100.", "rev-vdW-DF2 single point of a molecule in the DFT code, with a search for lower electronic states, 2 runs (3 to 8 atoms): 9 to 19 s each on 8 vCPUs (AMD EPYC, Intel Xeon).", "optB88-vdW single point of a molecule in the DFT code, with a search for lower electronic states, 2 runs (3 to 8 atoms): 16 to 22 s each on 8 vCPUs (AMD EPYC, Intel Xeon).", "RPBE single point of a molecule in the DFT code, with a search for lower electronic states, 2 runs (3 to 8 atoms): 6 to 12 s each on 8 vCPUs (AMD EPYC, Intel Xeon).", "r²SCAN+rVV10 force constants by finite differences in the DFT code, 6 runs (147 to 155 atoms): 1,493 to 15,347 s each on 16 vCPUs (AMD EPYC, Intel Xeon).", "r²SCAN+rVV10 force constants by finite differences in the DFT code, 2 runs (3 to 8 atoms): 57 to 260 s each on 8 vCPUs (AMD EPYC, Intel Xeon)."]}